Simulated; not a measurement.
{"formula": "V2Fe3Zn", "space_group": "P4/mmm", "property": "altermagnetism and spin splitting", "method": {"name": "r²SCAN", "program": "dft", "known_error": "Its classing of a given order agreed with a second analysis for all 137 antiferromagnets in our tests, so it is as sure as the calculated order and structure."}, "notes": ["The remaining notes are on the crystal's structure and ground state.", "r²SCAN puts the magnetic metals Cr, Fe and Co too low in energy beside many of their compounds, so one that has been made can seem unstable, most of all where that element is among its competing phases.", "r²SCAN can give a metal moments that are too large, or that the real one lacks, and can choose the wrong order."], "structure": {"cell": {"a": 2.98, "c": 8.419}, "sites": [["V", "2g", 0, 0, 0.1729], ["Fe", "1c", 0.5, 0.5, 0], ["Fe", "2h", 0.5, 0.5, 0.3274], ["Zn", "1b", 0, 0, 0.5]], "relaxed_in": "r²SCAN", "starting_structure": "a calculated one from the Alexandria database"}, "values": {"is_altermagnet": false, "largest_spin_moment_within_a_sphere_μB": 2.41}, "ground_state": {"method": "r²SCAN", "program": "dft", "energy_above_hull_meV_per_atom": 113, "magnetic_order": "antiferromagnetic"}, "notes_on_the_results": {"notes": ["In the calculated order, spins are opposed in all of the Fe2–V pairs at 2.48 Å and in all of the Fe1–V pairs at 2.56 Å. An element's sites are numbered as they come in the structure. The real crystal's pattern can be another.", "It isn't an altermagnet, since a translation takes one spin's atoms to the other's, which makes the two spins' bands the same at every k-point. None of the orders that were searched is one."]}}